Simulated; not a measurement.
{"fragment": "Rh(C2H4)2(acac)", "formula": "RhC9H15O2", "covered_by": "acac*, 2 in the cell, or 1.3 a nm²", "abbreviations": {"acac": "acetylacetonate, C5H7O2"}, "face": "Rh(111)", "about": "Part of a network of reactions for the thermal atomic layer deposition of Rh on itself. The slab was cut from the crystal at rev-vdW-DF2's lattice (a = 3.811 Å), and is 6.6 Å thick, with its lowest 50% of atoms held. In rev-vdW-DF2's tests of this slab with Cl, CO and an adatom, a finer k-mesh than the energies' moved an energy of adsorption by up to 0.01 eV (0.6%), a wider cell (where the site was the same) by 0.04 eV (2.1%), and more held layers by 0.06 eV (3.0%), where the percentages are of those energies' mean size. The clean slab has no moment in rev-vdW-DF2, but r²SCAN+rVV10 has a magnetic state that is 3 meV an atom lower, which isn't used.", "method": "Plane-wave PAW DFT in our DFT code. rev-vdW-DF2 made the structures and vibrations, from starts that learned potentials proposed, and r²SCAN+rVV10, optB88-vdW and RPBE are single points on those structures. optB88-vdW is close kin to rev-vdW-DF2, so their agreement shows little. RPBE has no dispersion, so it binds large fragments too weakly, to the slab and to each other. A star marks what is adsorbed. Energies are electronic, with no zero-point energy unless they say so. PET-MAD ran with D3 dispersion. The slab is Rh100, with its lowest 50 atoms held, in a cell of 1.57 nm² by 25 Å, with a dipole correction. Its k-mesh is 2×2 shifted for structures and 3×3 for energies, which are extrapolated from a Gaussian smearing of 0.2 eV. Each energy had a search for lower electronic states. rev-vdW-DF2's also tested for a magnet, and the other methods have spin only where it found one. In a bond or a structure the slab's atoms are marked (s) and the layer's (l), and z is from the slab's highest atom under the layer alone. Atoms count as bonded within 1.22 times the sum of their covalent radii plus 0.1 Å, and hollows of different stacking aren't told apart. Wavenumbers are with the slab held still, so by the reduced mass the stretch of a bond to one of its atoms is too low, by up to about half where that atom is much the lighter. The layer is held still too, so the stretch of a heavy atom's bond to one of its light atoms can be several times too low. The layer's copies are spectators, and whatever the equation names is added to them. Every structure has that same count, which stay whole on the slab but are arranged anew, and its energy is taken against the layer alone, as its own search arranged it, which needn't be the lowest way. What is added can squeeze the spectators into the rest of a small cell, which can cost more than on a wide face at this coverage. Only a metal atom that is added, bare or in a complex, may bond to spectators, and not if one of its ligands is their like. Any other bond to one counts as another species, and so as another step. Whether such a layer would form, or last at a process's temperature, isn't tested here.", "the_layer_alone_in_rev-vdW-DF2": {"copies_by_their_bonds": {"C to 1 Rh (×3); O to 1 Rh; O to 2 Rh": 2}}, "known_errors": ["Against 9 binding energies of H, O and small molecules on Ru, Rh and Ir, derived from measurements, the mean absolute error was 0.33 eV (29% of the mean size) in rev-vdW-DF2, 0.49 (43%) in r²SCAN+rVV10, 0.33 (29%) in optB88-vdW and 0.29 (25%) in RPBE. In rev-vdW-DF2, all of them were too strong. RPBE's error is mostly that of NH₃ and two alkanes, which it binds too weakly or not at all. In rev-vdW-DF2, 7 differences between them of over 0.2 eV (0.61 on average) were 25% off, and 100% had the right sign. So rev-vdW-DF2 missed our pass mark (0.2 eV and 25%, with differences under 50% off and 85% right in sign). Trends between faces are barely tested. No measured case had a halogen, a precursor or a large ligand, or was on Mo or a compound.", "In all 26 whole reactions that were checked against tabulated enthalpies (of metal halides, carbonyls and RuO₄), all four methods put the way from the gaseous precursor to the film too far uphill, by a mean 1.6 to 1.9 eV a molecule (47% to 57% of the mean size). Their spread doesn't show this error, and how it's shared among the steps is unknown.", "That check is of clean faces. Among spectators only two values were checked, water's binding among O on Ru and CO's barrier to burning among O on Rh (with 0.44 of a layer, against the measured 0.5), and the mean absolute error was 0.18 eV (20% of the mean size) in rev-vdW-DF2, 0.33 (37%) in r²SCAN+rVV10, 0.18 (21%) in optB88-vdW and 0.27 (30%) in RPBE. These are too few for a pass.", "A lower arrangement may exist. A fragment that is no step's reactant has seldom had such a start.", "Of 161 random states and tops on covered faces, a search twice as long from another seed found one lower by over 0.1 eV for 29 (18%), by 1.12 eV at most, and only a higher one for 25. It found one for 1 of the 2 that had none.", "In 14 random cases with no spin in the narrower cells, VASP's r²SCAN+rVV10 gave the saddles' heights over their two ends within 0.008 eV of this program's on average (1.0% of their mean size), and 0.04 eV at worst."], "search": "The learned potential PET-MAD relaxed 56 starts, and then 32 changes to the lowest. The starts brought the free molecule down onto the layer or into a hole in it, or took its poses from the clean face, so a lower form may lie behind a barrier. Some were set aside, as it broke up (1 start); it bonded to a spectator (1 start). Another learned potential relaxed the lowest again. DFT relaxed 4 of the proposed structures.", "reaction": "Rh(C2H4)2(acac)(g) → Rh(C2H4)2(acac)*", "its_energy_eV": {"covered": {"rev-vdW-DF2": -2.3, "r²SCAN+rVV10": -2.95, "optB88-vdW": -2.42, "RPBE": 1.06, "range": "4.01 eV, 184% of their mean size (0.65 eV without RPBE)", "signs": "differ, but only by RPBE's"}, "clean": {"rev-vdW-DF2": -2.46, "r²SCAN+rVV10": -3.12, "optB88-vdW": -2.48, "RPBE": 0.47}}, "rise_from_the_clean_face_eV": {"rev-vdW-DF2": 0.16, "r²SCAN+rVV10": 0.17, "optB88-vdW": 0.07, "RPBE": 0.59, "range": "0.52 eV, 210% of their mean size (0.10 eV without RPBE)", "signs": "agree"}, "entrance": "PET-MAD pressed the molecule through the layer onto the slab and lifted it off in several ways, and DFT relaxed only the highest point of the lowest one or two, with the height of its centre held and springs that keep its bonds from stretching far, which can raise it. A point whose layer then moved by over 0.8 Å is passed over, so the easiest way in may be lower. It lay 3.1 Å from the slab, and at -0.50 eV against the free molecule in rev-vdW-DF2. So no clear barrier over the gas was seen, but the potential may hide one further in. The layer moved by up to 0.7 Å in that relaxation, so a point further in may lie higher.", "in_rev-vdW-DF2": {"bonded": "Rh to 2 Rh; C to 1 Rh (×3); O to 1 Rh (×2)", "bonded_on_the_clean_face": "Rh to 2 Rh; C to 1 Rh (×3); O to 1 Rh (×2)", "bonds_to_the_slab_Å": {"Rh1–Rh(s)": [3.02, 3.06], "C18–Rh(s)": [2.19], "O19–Rh(s)": [2.14], "C20–Rh(s)": [2.16], "C22–Rh(s)": [2.16], "O27–Rh(s)": [2.1]}, "own_bonds_Å": {"Rh1–C2": 2.12, "Rh1–C5": 2.13, "C2–C5": 1.41, "Rh1–C8": 2.12, "Rh1–C11": 2.13, "C8–C11": 1.41, "C14–C18": 1.51, "Rh1–O19": 2.09, "C18–O19": 1.37, "C18–C20": 1.44, "C20–C22": 1.47, "C22–C23": 1.51, "Rh1–O27": 2.09, "C22–O27": 1.4}, "bader_charge_e": -0.39, "bader_charges_e": {"Rh1": 0.67, "C2": -0.07, "C5": -0.09, "C8": -0.07, "C11": -0.1, "C14": 0.03, "C18": 0.5, "O19": -1.02, "C20": -0.09, "C22": 0.45, "C23": 0.01, "O27": -0.99}, "work_function_eV": {"the_layer_alone": 4.63, "with_it": 4.08}, "wavenumbers_cm-1": "48 62 68 90 93 113 129 147 162 180 197 209 237 252 259 277 279 303 349 383 394 411 416 437 458 486 497 529 567 651 685 719 793 797 800 829 891 892 905 920 936 947 954 983 989 999 1005 1054 1144 1175 1182 1189 1208 1215 1251 1337 1344 1383 1389 1394 1405 1414 1423 1424 1465 1480 2829 2886 2888 2938 2951 3002 3005 3018 3021 3041 3055 3071 3080 3101 3108", "to_the_nearest_spectators_Å": ["H26–O(l) 2.18", "H25–O(l) 2.43"], "structure_Å": "Rh1 0.00 0.00 2.53; C2 1.08 1.02 4.05; H3 1.12 0.47 4.99; H4 0.64 2.02 4.11; C5 1.95 0.71 3.00; H6 2.23 1.48 2.27; H7 2.67 -0.11 3.09; C8 -0.14 -1.61 3.90; H9 0.36 -1.42 4.85; H10 -1.21 -1.86 3.98; C11 0.59 -2.04 2.78; H12 0.08 -2.66 2.02; H13 1.68 -2.17 2.82; C14 -1.97 3.65 2.70; H15 -1.73 3.51 3.77; H16 -2.98 4.07 2.61; H17 -1.25 4.37 2.29; C18 -1.83 2.32 1.99; O19 -0.52 1.93 1.94; C20 -2.97 1.45 1.96; H21 -3.89 1.89 2.36; C22 -3.04 -0.02 1.91; C23 -3.91 -0.66 2.97; H24 -3.47 -0.44 3.96; H25 -4.93 -0.24 2.94; H26 -3.97 -1.74 2.83; O27 -1.82 -0.70 1.78; Rh(s) -1.25 -0.30 -0.20; Rh(s) 1.44 -0.25 -0.15; Rh(s) -2.62 2.16 -0.05; Rh(s) 0.07 2.10 -0.12; Rh(s) -3.91 -0.23 -0.06; O(l) -5.45 -3.02 1.87; O(l) -6.20 1.31 1.57"}, "doubts": ["Some of these results are doubtful; see the notes after them."], "notes_on_the_results": {"doubts": ["On PET-MAD 12 of 112 starts of Rh(C2H4)2(acac)* on the clean face broke up, so it may split as it lands. Its state is only the lowest that stayed whole."]}, "run_times": ["a search for a fragment's layers with the learned potential PET-MAD (226 atoms): 5,466 s on 16 vCPUs (AMD EPYC).", "anneals by molecular dynamics, and relaxations with a learned potential, and not DFT (128 atoms): 128 s on one shared H100.", "relaxations with a learned potential, and not DFT, 2 runs (128 to 155 atoms): 2 s each on one shared H100.", "rev-vdW-DF2 relaxation of a slab in our DFT code, 8 runs (128 to 155 atoms): 183 to 1,093 s each on 16 vCPUs (AMD EPYC, Intel Xeon).", "rev-vdW-DF2 single point on a slab in our DFT code, with a search for lower electronic states, 5 runs (128 to 155 atoms): 55 to 2,167 s each on 16 vCPUs (AMD EPYC, Intel Xeon).", "a search for a fragment's poses with the learned potential PET-MAD (127 atoms): 2,050 s on 16 vCPUs (AMD EPYC).", "a search for a fragment's poses among spectators with the learned potential PET-MAD (155 atoms): 2,870 s on 16 vCPUs (Intel Xeon).", "r²SCAN+rVV10 single point on a slab in our DFT code, with a search for lower electronic states, 4 runs (128 to 155 atoms): 434 to 1,668 s each on 16 vCPUs (AMD EPYC, Intel Xeon).", "optB88-vdW single point on a slab in our DFT code, with a search for lower electronic states, 4 runs (128 to 155 atoms): 114 to 325 s each on 16 vCPUs (AMD EPYC, Intel Xeon).", "RPBE single point on a slab in our DFT code, with a search for lower electronic states, 4 runs (128 to 155 atoms): 96 to 303 s each on 16 vCPUs (AMD EPYC, Intel Xeon).", "rev-vdW-DF2 force constants of an adsorbate by finite differences in our DFT code, 5 runs (155 atoms): 1,431 to 4,286 s each on 16 vCPUs (AMD EPYC, Intel Xeon).", "rev-vdW-DF2 relaxation with a molecule's height held in our DFT code, with the learned potential PET-MAD choosing the steps, 2 runs (155 atoms): 422 to 999 s each on 16 vCPUs (AMD EPYC).", "a run of our DFT code that needed more memory, 2 runs (128 to 155 atoms): 295 to 526 s each on 16 vCPUs (Intel Xeon).", "rev-vdW-DF2 single point on a slab in our DFT code, with a search for lower electronic states, 2 runs (128 to 155 atoms): 721 to 1,382 s each on 32 vCPUs (AMD EPYC, Intel Xeon)."]}